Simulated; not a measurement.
{"formula": "TiSnO3", "space_group": "P2_1/m", "property": "Seebeck coefficient against doping and temperature", "of": {"carriers": "holes"}, "method": {"name": "Boltzmann equation at a constant relaxation time, on r²SCAN's bands with spin–orbit coupling and without rVV10", "program": "The DFT code and BoltzTraP2 26.3.1", "known_error": "In our only tests with gaps over 1 eV in r²SCAN, on three oxides and TiCoSb, whose gaps reach 2.2 eV, it fell short of all 14 measured coefficients, typically by a third."}, "notes": ["BoltzTraP2 interpolated the bands from 336 k-points that symmetry leaves distinct, and misses further points near the edges by about 1 meV.", "Each mass is that of one parabolic band with as many holes and the same conductivity or Seebeck coefficient.", "The values without an axis are for grains of all orientations side by side. In so low a symmetry the axes are the conductivity's principal ones, which are found anew at each doping and temperature.", "While one sign of carrier conducts, the coefficient depends on how the relaxation time changes with energy, and not on its length. The second set of values has scattering in proportion to the density of states, which in doped crystals missed measurements by more, nearly always falling short, and sometimes had the wrong sign.", "The highest power factor is sought among the dopings of 10¹⁷ to 10²¹ per cm³ that give the coefficient the carriers' own sign, and leave the Fermi level within 0.5 eV of the gap.", "Doping only moves the Fermi level in the static crystal's bands, which is crude at 10²¹ per cm³. Phonon drag and polarons are left out, and whether the crystal can be so doped or so heated isn't calculated.", "The remaining notes are on the crystal's structure and ground state.", "The gap in r²SCAN+rVV10 is typically 20 to 30% too narrow, by our tests."], "values": {"net_doping_per_cm3": [1e+18, 1e+19, 1e+20, 1e+21], "seebeck_coefficient_microvolt_per_K": {"300 K": [575, 378, 187, 53], "600 K": [661, 463, 268, 102], "900 K": [714, 516, 319, 140]}, "seebeck_coefficient_with_scattering_by_density_of_states_microvolt_per_K": {"300 K": [532, 335, 149, 20], "600 K": [611, 413, 219, 50], "900 K": [658, 459, 263, 81]}, "seebeck_coefficient_by_axis_microvolt_per_K": {"best conducting": {"300 K": [573, 375, 185, 52], "600 K": [658, 460, 265, 99], "900 K": [710, 511, 315, 134]}, "second": {"300 K": [573, 375, 184, 45], "600 K": [652, 454, 258, 85], "900 K": [698, 500, 303, 118]}, "third": {"300 K": [609, 411, 218, 74], "600 K": [706, 508, 312, 145], "900 K": [771, 573, 376, 195]}}, "conductivity_over_relaxation_time_1e18_per_ohm_m_s": {"300 K": [0.023, 0.23, 2.2, 18], "600 K": [0.02, 0.2, 2.0, 17], "900 K": [0.018, 0.18, 1.8, 15]}, "conductivity_over_relaxation_time_by_axis_1e18_per_ohm_m_s": {"best conducting": {"300 K": [0.05, 0.5, 4.8, 39], "600 K": [0.044, 0.44, 4.3, 35], "900 K": [0.038, 0.38, 3.7, 31]}, "second": {"300 K": [0.014, 0.14, 1.4, 11], "600 K": [0.012, 0.12, 1.2, 9.3], "900 K": [0.01, 0.1, 1.0, 7.9]}, "third": {"300 K": [0.0043, 0.043, 0.46, 5.9], "600 K": [0.0052, 0.052, 0.53, 6.1], "900 K": [0.0058, 0.058, 0.59, 6.3]}}, "fermi_level_below_the_valence_band_top_eV": {"300 K": [-0.11, -0.05, 0.02, 0.17], "600 K": [-0.28, -0.16, -0.03, 0.15], "900 K": [-0.47, -0.29, -0.1, 0.12]}, "conductivity_mass_in_electron_masses": {"300 K": [1.2, 1.2, 1.3, 1.5], "600 K": [1.4, 1.4, 1.4, 1.7], "900 K": [1.6, 1.6, 1.6, 1.9]}, "seebeck_mass_in_electron_masses": {"300 K": [1.9, 1.9, 1.9, 1.8], "600 K": [1.8, 1.8, 1.8, 1.8], "900 K": [1.8, 1.8, 1.8, 1.8]}, "highest_power_factor_over_relaxation_time_1e10_W_per_m_K2_s": {"300 K": 8.2, "600 K": 19, "900 K": 30}, "doping_at_that_power_factor_per_cm3": {"300 K": 2e+20, "600 K": 4e+20, "900 K": 7e+20}, "seebeck_coefficient_at_that_power_factor_microvolt_per_K": {"300 K": 147, "600 K": 152, "900 K": 161}, "gap_of_these_bands_eV": 2.22}, "structure": {"cell": {"a": 6.151, "b": 3.658, "c": 6.702, "beta": 111.4}, "sites": [["Ti", "2e", 0.0178, 0.25, 0.1936], ["Sn", "2e", 0.4196, 0.25, 0.7225], ["O", "2e", 0.0532, 0.25, 0.902], ["O", "2e", 0.3091, 0.25, 0.3865], ["O", "2e", 0.8059, 0.25, 0.3269]], "relaxed_in": "r²SCAN+rVV10", "starting_structure": "a calculated one from the Alexandria database"}, "ground_state": {"method": "r²SCAN+rVV10", "program": "dft", "energy_above_hull_meV_per_atom": 68, "magnetic_order": "none"}, "notes_on_the_results": {"notes": ["The bands have a gap of 2.22 eV, against a gap of 2.23 eV without spin–orbit coupling.", "Within 0.3 eV of their top, the valence bands have maxima at the zone-boundary point k = (0.5, 0, 0) (one valley). Here k is in the reciprocal axes of the conventional cell. Valleys with a barrier of under 15 meV between them count as one.", "The remaining notes are on the crystal's structure and ground state.", "Another structure of this formula, one from the Materials Project in space group R-3, lies 41 meV per atom below the crystal."]}, "run_times": {"this_property": ["r²SCAN single point, 2 runs (10 atoms): 5 s (80 k-points) and 7 s (270 k-points) on 4 vCPUs (AMD EPYC).", "r²SCAN single point with band energies, 2 runs (10 atoms, 80 k-points): 5 s (bands at 19 k-points) and 9 s (bands at 138 k-points) on 4 vCPUs (AMD EPYC).", "r²SCAN+SOC single point with band energies, 3 runs (10 atoms, 80 k-points): from 10 s (bands at 44 k-points) to 26 s (bands at 252 k-points) on 16 vCPUs (AMD EPYC), summing to 50 s.", "BoltzTraP2, band interpolation and Boltzmann transport (10 atoms, 8 bands, 336 irreducible k-points): 9 s on 4 vCPUs (Intel Xeon).", "BoltzTraP2, band interpolation and search for valleys (10 atoms, 8 bands, 336 irreducible k-points): 5 s on 4 vCPUs (Intel Xeon).", "Together these used 16 vCPU-minutes."]}}